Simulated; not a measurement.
{"formula": "SnP3", "space_group": "R-3m", "property": "surface energy and work function", "of": {"face": "(1 0 -1 1)", "termination": "SnP, with 2 P at 0.30 Å beneath it as cut"}, "method": {"name": "r²SCAN on a slab", "program": "dft", "known_error": "In our r²SCAN tests, work functions were 0.2 eV too low on average and up to 0.7 (37 faces of 16 crystals), and five elements' mean surface energies within 21% of measurement; compounds' are untested."}, "notes": ["The surface stress is rough: in our test on one face of a metal, it went from 0.8 to 1.9 N/m with the mesh and the thickness.", "The cut breaks 6.5 Sn–P (2.68 Å) bonds per nm², for the two new faces together.", "The slab is bare and stoichiometric. A learned potential (PET-OMat) chose its cut and starting positions, from which r²SCAN relaxed it. A reconstruction may have been missed, and no other thickness was tried.", "The values leave out spin–orbit coupling."], "caution": "Some of these results are doubtful; see the notes after them.", "values": {"surface_energy_J_per_m2": 0.4, "work_function_eV": 4.67, "tensile_surface_stress_averaged_over_directions_N_per_m": 0.4, "outer_atoms_move_out_from_slab_middle_A": {"Sn": 0.21, "P": -0.23}}, "structure": {"cell": {"a": 7.401, "c": 10.769}, "sites": [["Sn", "6c", 0, 0, 0.2456], ["P", "18h", 0.1532, 0.8468, 0.5481]], "relaxed_in": "r²SCAN", "starting_structure": "a measured one from the Crystallography Open Database", "slab": {"atoms": 24, "thickness_A": 16.5, "surface_cell": {"a": 5.58, "b": 5.58, "gamma": 96.9}}}, "ground_state": {"method": "r²SCAN", "program": "dft", "energy_above_hull_meV_per_atom": 12, "magnetic_order": "none"}, "notes_on_the_results": {"notes": ["The atoms of so soft a crystal can stay where the learned potential left them, with forces under the limit, so the outer atoms' moves are unsure."]}, "run_times": {"this_property": ["The learned potential PET-OMat, first guess at the structure, which DFT may not use (8 atoms): 9 s on 4 vCPUs (AMD EPYC).", "The learned potential PET-OMat, screening and relaxations of candidate slabs, 3 runs (at most 112 atoms): from 39 s (1 face) to 4.0 min (13 faces) on 16 vCPUs (AMD EPYC), summing to 5.7 min.", "r²SCAN relaxation in a fixed cell, 3 runs (24 atoms, cell with vacuum): from 13 s (25 k-points, 5 steps) to 33 s (49 k-points, 7 steps) on 16 vCPUs (AMD EPYC), summing to 65 s.", "r²SCAN single point, 6 runs: from 11 s (8 atoms, 1,200 k-points) to 28 s (24 atoms, 100 k-points, cell with vacuum) on 16 vCPUs (AMD EPYC), summing to 1.7 min.", "Together these used 2.3 vCPU-hours.", "These runs were for 3 cuts of its faces together."]}}